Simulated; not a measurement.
{"formula": "K2NaCa2TiSi7O19(OH)", "space_group": "P-1", "property": "elastic stiffness", "method": {"name": "r²SCAN, from the stresses under strains of about 1% with the atoms relaxed, at 0 K", "program": "dft", "known_error": "In our tests of r²SCAN on semiconductors and insulators without moments, the bulk modulus was typically 6% from the measured one (167 crystals), and the shear modulus 4%, mostly too high (57)."}, "notes": ["The constants are the independent ones, in Voigt's notation, with x along a and y in the plane of a and b.", "The first three moduli are a polycrystal's, as Hill's means of Reuss's and Voigt's bounds, and they give the sound speeds and the Debye temperature. The hydrostatic bulk modulus is a single crystal's, in the limit of zero pressure. The minimum conductivity is Cahill's estimate of what vibrations alone would carry in the same solid fully disordered, at high temperature, and isn't the crystal's.", "An elastically stable crystal can still have unstable vibrations.", "The remaining notes are on the crystal's structure and ground state.", "In a wide-gap oxide of Ti, V, Nb, Ta, Mo or W, the gap in r²SCAN is typically 0 to 15% below the measured edge of absorption, by our tests."], "structure": {"cell": {"a": 7.067, "b": 10.408, "c": 12.172, "alpha": 92.67, "beta": 90.61, "gamma": 99.13}, "sites": [["K", "2i", 0.218, 0.3361, 0.0982], ["K", "2i", 0.2733, 0.5513, 0.6514], ["Na", "2i", 0.3893, 0.0219, 0.8909], ["Ca", "2i", 0.0886, 0.8795, 0.4069], ["Ca", "2i", 0.4096, 0.1247, 0.5799], ["Ti", "2i", 0.1022, 0.9863, 0.0999], ["H", "2i", 0.2993, 0.7409, 0.8284], ["Si", "2i", 0.0039, 0.3163, 0.8181], ["Si", "2i", 0.1259, 0.8695, 0.6916], ["Si", "2i", 0.1965, 0.3159, 0.4156], ["Si", "2i", 0.2659, 0.6029, 0.3508], ["Si", "2i", 0.2805, 0.7244, 0.0094], ["Si", "2i", 0.4239, 0.1284, 0.2992], ["Si", "2i", 0.4323, 0.31, 0.8137], ["O", "2i", 0.0039, 0.7242, 0.656], ["O", "2i", 0.0503, 0.9194, 0.8067], ["O", "2i", 0.0585, 0.8349, 0.2144], ["O", "2i", 0.068, 0.5933, 0.2766], ["O", "2i", 0.0895, 0.6439, 0.0651], ["O", "2i", 0.1181, 0.0986, 0.986], ["O", "2i", 0.126, 0.9659, 0.5932], ["O", "2i", 0.1876, 0.2574, 0.5336], ["O", "2i", 0.2324, 0.368, 0.8307], ["O", "2i", 0.239, 0.475, 0.4256], ["O", "2i", 0.27, 0.6725, 0.8805], ["O", "2i", 0.2894, 0.8785, 0.0271], ["O", "2i", 0.3046, 0.7317, 0.4276], ["O", "2i", 0.3348, 0.0826, 0.1799], ["O", "2i", 0.3419, 0.836, 0.7172], ["O", "2i", 0.3672, 0.2721, 0.3381], ["O", "2i", 0.3778, 0.0299, 0.3962], ["O", "2i", 0.4093, 0.1678, 0.7613], ["O", "2i", 0.4379, 0.5836, 0.2641], ["O", "2i", 0.4679, 0.6737, 0.0627]], "relaxed_in": "r²SCAN", "starting_structure": "a measured one from the Crystallography Open Database"}, "values": {"bulk_modulus_GPa": 67.0, "shear_modulus_GPa": 39.7, "young_modulus_GPa": 99.4, "poisson_ratio": 0.25, "elastically_stable": true, "elastic_constants_GPa": {"C11": 195, "C12": 38.0, "C13": 35.9, "C22": 113, "C23": 33.7, "C33": 119, "C44": 28.8, "C55": 36.8, "C66": 38.2, "C14": -7.1, "C15": 5.6, "C16": -1.9, "C24": -11.3, "C25": 1.4, "C26": -2.4, "C34": -13.3, "C35": 7.4, "C36": 1.3, "C45": -2.3, "C46": 1.0, "C56": -6.3}, "density_g_per_cm3": 2.81, "hydrostatic_bulk_modulus_GPa": 62.6, "bulk_modulus_bounds_GPa": [62.6, 71.3], "shear_modulus_bounds_GPa": [37.3, 42.0], "universal_anisotropy_index": 0.78, "bulk_over_shear_modulus": 1.69, "young_moduli_along_x_y_z_GPa": [176, 97.2, 101], "linear_compressibilities_along_x_y_z_per_TPa": [2.92, 6.57, 6.47], "longitudinal_sound_speed_km_per_s": 6.53, "transverse_sound_speed_km_per_s": 3.76, "mean_sound_speed_km_per_s": 4.17, "debye_temperature_K": 529, "minimum_lattice_thermal_conductivity_W_per_m_K": 1.4}, "measured": ["Measured: density 2.85 g/cm³ (tinaksite, calculated from X-ray cell).", "Measured: density 2.82 g/cm³ (tinaksite)."], "ground_state": {"method": "r²SCAN", "program": "dft", "energy_above_hull_meV_per_atom": 0, "magnetic_order": "none"}, "run_times": {"this_property": ["r²SCAN relaxation in a fixed cell for the elastic constants, 13 runs (68 atoms, 24 k-points): from 47 s (5 steps) to 2.2 min (8 steps) on 16 vCPUs, summing to 19 min."]}}